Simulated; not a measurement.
{"formula": "Sc3ZrN4", "space_group": "Cmmm", "property": "shifts of the vibrations at Γ with pressure", "method": {"name": "harmonic modes at Γ, from force constants by perturbation theory in r²SCAN, in cells with 2% less and more volume, with the shape and atoms relaxed", "program": "The DFT code, with our own scripts for the modes and their slopes", "known_error": "In our only test on a metal, Sb, the slope was nearly twice the measured one, while in 14 insulators without moments, half of 62 measured slopes, all under 10 cm⁻¹ per GPa, were met within 0.4."}, "notes": ["A Grüneisen parameter is −d ln ν/d ln V, and a slope is that times the frequency over the bulk modulus, both at zero pressure and 0 K.", "In our tests on 20 non-magnetic metals in r²SCAN, 1.5 times the k-points along each axis changed the highest line's Grüneisen parameter by 3% or less in 18, and by 10 and 14% in the other two.", "In our tests, two codes' Grüneisen parameters differed by up to 0.15 for lines above 170 cm⁻¹, and mostly by up to 0.4 for those from 90 to 150, and none under 90 was compared.", "The k-points can move a metal's low modes far: in our tests a denser mesh raised one by half in one metal, and made a large imaginary one real in another."], "caution": "Some of these results are doubtful; see the notes after them.", "structure": {"cell": {"a": 6.39, "b": 9.029, "c": 3.197}, "sites": [["Sc", "2a", 0, 0, 0], ["Sc", "4f", 0.25, 0.25, 0.5], ["Zr", "2b", 0.5, 0, 0], ["N", "4h", 0.251, 0, 0.5], ["N", "4i", 0, 0.2512, 0]], "relaxed_in": "r²SCAN", "starting_structure": "a calculated one from the Alexandria database"}, "values": {"highest_mode_slope_cm-1_per_GPa": 3.7, "highest_mode_gruneisen_parameter": 1.31, "least_gruneisen_parameter_of_modes_from_50_cm-1": 1.06, "modes": [{"frequency_cm-1": 192, "symmetry": "B2u", "allowed_in": "infrared", "gruneisen_parameter": 2.39, "slope_cm-1_per_GPa": 2.0, "kinetic_energy_and_motion": "Sc 59%, Zr 40%"}, {"frequency_cm-1": 193, "symmetry": "B1u", "allowed_in": "infrared", "gruneisen_parameter": 2.22, "slope_cm-1_per_GPa": 1.9, "kinetic_energy_and_motion": "Zr 56%, Sc 43%"}, {"frequency_cm-1": 213, "symmetry": "B3u", "allowed_in": "infrared", "gruneisen_parameter": 1.87, "slope_cm-1_per_GPa": 1.8, "kinetic_energy_and_motion": "Sc 64%, Zr 35%"}, {"frequency_cm-1": 224, "symmetry": "Au", "allowed_in": "neither Raman nor infrared", "gruneisen_parameter": 2.21, "slope_cm-1_per_GPa": 2.2, "kinetic_energy_and_motion": "Sc 100%"}, {"frequency_cm-1": 265, "symmetry": "B1u", "allowed_in": "infrared", "gruneisen_parameter": 1.41, "slope_cm-1_per_GPa": 1.7, "kinetic_energy_and_motion": "Sc 91%"}, {"frequency_cm-1": 271, "symmetry": "B3u", "allowed_in": "infrared", "gruneisen_parameter": 1.6, "slope_cm-1_per_GPa": 1.9, "kinetic_energy_and_motion": "Sc 93%"}, {"frequency_cm-1": 319, "symmetry": "B2u", "allowed_in": "infrared", "gruneisen_parameter": 2.41, "slope_cm-1_per_GPa": 3.4, "kinetic_energy_and_motion": "Sc 80%"}, {"frequency_cm-1": 419, "symmetry": "B3u", "allowed_in": "infrared", "gruneisen_parameter": 1.27, "slope_cm-1_per_GPa": 2.4, "kinetic_energy_and_motion": "Sc 75%, Zr 20%"}, {"frequency_cm-1": 427, "symmetry": "B2u", "allowed_in": "infrared", "gruneisen_parameter": 1.28, "slope_cm-1_per_GPa": 2.4, "kinetic_energy_and_motion": "Sc 87%"}, {"frequency_cm-1": 429, "symmetry": "B3u", "allowed_in": "infrared", "gruneisen_parameter": 1.93, "slope_cm-1_per_GPa": 3.7, "kinetic_energy_and_motion": "N 82%, Sc 17%; stretches Sc–N"}, {"frequency_cm-1": 429, "symmetry": "B1u", "allowed_in": "infrared", "gruneisen_parameter": 1.96, "slope_cm-1_per_GPa": 3.7, "kinetic_energy_and_motion": "N 84%; stretches Sc–N"}, {"frequency_cm-1": 444, "symmetry": "B2u", "allowed_in": "infrared", "gruneisen_parameter": 1.96, "slope_cm-1_per_GPa": 3.9, "kinetic_energy_and_motion": "N 73%, Sc 22%; stretches Sc–N"}, {"frequency_cm-1": 454, "symmetry": "B3g", "allowed_in": "Raman", "gruneisen_parameter": 1.62, "slope_cm-1_per_GPa": 3.3, "kinetic_energy_and_motion": "N 100%; stretches Sc–N"}, {"frequency_cm-1": 462, "symmetry": "B1g", "allowed_in": "Raman", "gruneisen_parameter": 1.58, "slope_cm-1_per_GPa": 3.2, "kinetic_energy_and_motion": "N 100%; stretches Sc–N"}, {"frequency_cm-1": 472, "symmetry": "B1u", "allowed_in": "infrared", "gruneisen_parameter": 1.81, "slope_cm-1_per_GPa": 3.8, "kinetic_energy_and_motion": "N 94%"}, {"frequency_cm-1": 475, "symmetry": "B3u", "allowed_in": "infrared", "gruneisen_parameter": 1.74, "slope_cm-1_per_GPa": 3.7, "kinetic_energy_and_motion": "N 92%; stretches Zr–N and Sc–N"}, {"frequency_cm-1": 489, "symmetry": "Ag", "allowed_in": "Raman", "gruneisen_parameter": 1.75, "slope_cm-1_per_GPa": 3.8, "kinetic_energy_and_motion": "N 100%; stretches Zr–N and Sc–N"}, {"frequency_cm-1": 498, "symmetry": "B2g", "allowed_in": "Raman", "gruneisen_parameter": 1.67, "slope_cm-1_per_GPa": 3.7, "kinetic_energy_and_motion": "N 100%; stretches Zr–N and Sc–N"}, {"frequency_cm-1": 539, "symmetry": "B2u", "allowed_in": "infrared", "gruneisen_parameter": 1.06, "slope_cm-1_per_GPa": 2.5, "kinetic_energy_and_motion": "N 97%"}, {"frequency_cm-1": 611, "symmetry": "B1g", "allowed_in": "Raman", "gruneisen_parameter": 1.18, "slope_cm-1_per_GPa": 3.2, "kinetic_energy_and_motion": "N 100%; stretches Sc–N"}, {"frequency_cm-1": 632, "symmetry": "Ag", "allowed_in": "Raman", "gruneisen_parameter": 1.31, "slope_cm-1_per_GPa": 3.7, "kinetic_energy_and_motion": "N 100%; stretches Zr–N and Sc–N"}], "bulk_modulus_GPa": 225, "percent_change_of_axes_for_1_percent_of_volume": {"a": 0.33, "b": 0.34, "c": 0.33}}, "ground_state": {"method": "r²SCAN", "program": "dft", "energy_above_hull_meV_per_atom": 0, "magnetic_order": "none"}, "notes_on_the_results": {"notes": ["If it's really a metal, free electrons largely hide the infrared lines.", "A separate calculation of its harmonic spectrum, by frozen waves, found no imaginary mode at its own wavevectors."]}, "run_times": {"this_property": ["r²SCAN relaxation in a fixed cell, 6 runs (8 atoms, 960 k-points): from 11 s to 22 s (both of those: 2 steps) on 16 vCPUs (Intel Xeon), summing to 86 s.", "r²SCAN DFPT Γ-point phonons with their ground state, 3 runs (8 atoms, 960 k-points): 10 to 13 min each on 16 vCPUs (Intel Xeon), summing to 36 min.", "Together these used 10 vCPU-hours."]}}